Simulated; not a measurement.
{"formula": "Y2Ta4Co3C3", "space_group": "C2/c", "property": "magnetic ground state among collinear orders", "method": {"name": "r²SCAN", "program": "dft", "known_error": "On metals of V to Ni other than oxides and halides in our tests, it told rightly whether a magnet has a net moment or is an antiferromagnet in 82 of 96, made strong magnets' net moments 14% too large on average, and gave moments to 13 of 22 that have no magnetic order. Its competing phases and elements may have used any of our builds. Put on one zero, their energies agreed within 0.13 meV per atom in nine of ten, but about one magnetic run in fifty ended in another state."}, "notes": ["The moments are spins alone, and a site's is that within a sphere whose radius is about 0.4 of its atom's shortest bond.", "A label such as Co1 counts that element's sites, in the structure's order.", "The values with spin–orbit coupling rest on a further run, with no atom moved and the spins started along c. All the others leave it out.", "The polarisation is averaged over about 0.1 eV.", "Moments that are too large can reverse the polarisation's sign, as they do in iron.", "r²SCAN puts the magnetic metals Cr, Fe and Co too low in energy beside many of their compounds, so one that has been made can seem unstable, most of all where that element is among its competing phases.", "In our tests r²SCAN made most magnetic metals' net moments too large, a few by over half. A weak moment can be several times too large, and even a large one may not be real."], "caution": "Some of these results are doubtful; see the notes after them.", "values": {"magnetic_order": "ferrimagnetic", "kind_of_order_is_decided_in_this_method": true, "net_moment_μB_per_formula_unit": 1.32, "magnetisation_T": 0.088, "site_moments_μB": {"Co1": 1.59, "Co2": [1.61, -1.41]}, "spin_polarisation_at_fermi_level_percent": 23, "with_spin_orbit": {"sizes_of_spin_moments_μB": {"Co": {"from": 1.4, "to": 1.59}}, "net_spin_moment_μB_per_formula_unit": 1.31}, "without_it_on_the_same_k_points": {"sizes_of_spin_moments_μB": {"Co": {"from": 1.41, "to": 1.6}}, "net_spin_moment_μB_per_formula_unit": 1.3}, "list_of_orders": [{"order": "the ground state's order (spins opposed in half of the Co1–Co2 pairs at 2.75 Å, all of the Co2–Co2 pairs at 6.90 Å and none of the Co1–Co1 pairs at 6.91 Å)", "energy_meV_per_magnetic_atom": -23}, {"order": "spins opposed in half of the Co1–Co2 pairs at 2.75 Å, none of the Co2–Co2 pairs at 6.90 Å and none of the Co1–Co1 pairs at 6.91 Å", "energy_meV_per_magnetic_atom": -22}, {"order": "spins opposed in half of the Co1–Co2 pairs at 2.75 Å, none of the Co2–Co2 pairs at 6.90 Å and all of the Co1–Co1 pairs at 6.91 Å", "energy_meV_per_magnetic_atom": -22}, {"order": "spins opposed in all of the Co1–Co2 pairs at 2.75 Å, all of the Co2–Co2 pairs at 6.90 Å and all of the Co1–Co1 pairs at 6.91 Å", "energy_meV_per_magnetic_atom": -14.5}, {"order": "parallel spins", "energy_meV_per_magnetic_atom": 0}]}, "structure": {"cell": {"a": 9.535, "b": 5.537, "c": 13.592, "beta": 104.05}, "sites": [["Y", "8f", 0.0387, 0.0826, 0.8743], ["Ta", "8f", 0.1133, 0.4079, 0.0888], ["Ta", "8f", 0.2246, 0.4193, 0.4108], ["Co", "4e", 0, 0.4193, 0.25], ["Co", "8f", 0.2481, 0.1627, 0.2504], ["C", "4c", 0.25, 0.25, 0], ["C", "8f", 0.0872, 0.262, 0.4997]], "relaxed_in": "r²SCAN", "starting_structure": "a calculated one from the Open Quantum Materials Database"}, "ground_state": {"method": "r²SCAN", "program": "dft", "energy_above_hull_meV_per_atom": 57}, "notes_on_the_results": {"notes": ["By their coarse meshes of k-points, the list's energies can be several meV off.", "Spins are opposed in half of the Co1–Co2 pairs at 2.76 Å and in all of the Co2–Co2 pairs at 2.77 Å.", "This is the lowest state found from 20 collinear starts. The list's distances and energies, per Co, are from rougher runs with fewer k-points, on the structure relaxed from parallel spins. With the two compared states relaxed and with the full k-points, this state lies 30 meV per Co below parallel spins. The list leaves out further states, from −21 up.", "In its magnetic order, a distortion shifts atoms by up to 0.01 Å, which is averaged out in the structure that is given."]}}